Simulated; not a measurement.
{"formula": "K3SmDy2S6", "space_group": "C2/m", "property": "electric field gradients and quadrupole couplings", "method": {"name": "r²SCAN+rVV10", "program": "our DFT code", "known_error": "In our tests on 74 crystals, 83 quadrupole couplings of various elements lay typically 10% from the measured ones, and within 25% four times in five, though small ones can be far off."}, "notes": ["The gradients are for atoms at rest. Vzz is the tensor's principal value of largest size. A coupling is the size of eQVzz/h, for the isotope's tabulated quadrupole moment Q (Stone, IAEA, INDC(NDS)-0833, 2021). A site's number counts its element's sites in the structure's order.", "Any hyperfine field from the 4f moments of Sm and Dy is left out.", "The remaining notes are on the crystal's structure and ground state.", "Sm and Dy are calculated as trivalent, with their 4f electrons held in the core, so those moments and levels are left out. Their PAW files are pslibrary's, regenerated with an added f projector that was set by agreement with VASP.", "Sm's empty 4f level may really lie below the conduction band, and narrow the gap.", "The gap in r²SCAN+rVV10 is usually too narrow, unless a real 4f level lies inside it."], "values": {"sites": {"K1": {"Vzz_1e21_V_per_m2": -1.8, "asymmetry": 0.02, "Vzz_axis": "at 41° to its shortest bond (to S)", "isotope": "39K", "quadrupole_coupling_size_MHz": 2.62, "highest_NQR_line_MHz": 1.31}, "K2": {"Vzz_1e21_V_per_m2": -1.77, "asymmetry": 0.03, "Vzz_axis": "at 46° to its shortest bond (to S)", "isotope": "39K", "quadrupole_coupling_size_MHz": 2.58, "highest_NQR_line_MHz": 1.29}, "Sm": {"Vzz_1e21_V_per_m2": null}, "Dy": {"Vzz_1e21_V_per_m2": null}, "S1": {"Vzz_1e21_V_per_m2": -0.31, "asymmetry": 0.18, "isotope": "33S", "quadrupole_coupling_size_MHz": 0.517, "highest_NQR_line_MHz": 0.26}, "S2": {"Vzz_1e21_V_per_m2": -0.3, "asymmetry": 0.19, "isotope": "33S", "quadrupole_coupling_size_MHz": 0.498, "highest_NQR_line_MHz": 0.25}}}, "structure": {"cell": {"a": 7.01, "b": 12.143, "c": 7.638, "beta": 107.83}, "sites": [["K", "2a", 0, 0, 0], ["K", "4g", 0, 0.3342, 0], ["Sm", "2d", 0, 0.5, 0.5], ["Dy", "4h", 0, 0.1668, 0.5], ["S", "4i", 0.2297, 0, 0.7054], ["S", "8j", 0.238, 0.3306, 0.7056]], "relaxed_in": "r²SCAN+rVV10", "starting_structure": "a calculated one from the Alexandria database"}, "ground_state": {"method": "r²SCAN+rVV10", "program": "our DFT code", "energy_above_hull_meV_per_atom": 1, "magnetic_order_without_4f_moments": "none"}, "notes_on_the_results": {"notes": ["In 10²¹ V/m², Vzz comes out as +4.77 (asymmetry 0.01) at Sm and +3.54 (asymmetry 0.00) at Dy. That isn't given as a value, since the 4f electrons are frozen as a round shell, which leaves out their own gradient."]}, "run_times": {"this_property": ["Our DFT code, r²SCAN+rVV10 single point with electric field gradients (12 atoms, 135 k-points): 7 s on 16 vCPUs (Intel Xeon)."]}}